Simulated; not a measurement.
{"formula": "Sr2TiO(PO4)2", "space_group": "Cc", "property": "point defect", "of": {"defect": "interstitial H"}, "method": {"name": "HSE06 supercell at one k-point, with the atoms held where r²SCAN left them after a search in PBEsol, and corrected for its size", "program": "VASP 6.6.1, with our DFT code for the band gap and the permittivities, and pydefect 0.10.1 for the correction"}, "notes": ["Charges from +1 to −1 were calculated, in a supercell of 84 atoms whose images lie 9.8 Å apart. There, at one mean-value k-point, away from Γ, VASP relaxed eleven defect structures with PBEsol, and then, with r²SCAN, the best at each charge that the defect held. A relaxation stops, often at its first step in the second functional, once it is predicted to gain under 4 meV more in the first or 8 meV in the second, and that gain is counted. One that runs out of steps may have up to 50 meV left. The size correction (after Kumagai and Oba) uses a static permittivity of 12 to 22 by axis.", "Only its likeliest places were calculated, so a lower one may have been missed. Only the nearest neighbours are listed, so longer bonds may be left out.", "In such a compound of Ti, HSE06's gap may be too wide as well as too narrow, and the levels' depths err with it.", "The remaining notes are on the crystal's structure and ground state.", "In a wide-gap oxide of Ti, V, Nb, Ta, Mo or W, the gap in r²SCAN is typically 0 to 15% below the measured edge of absorption, by our tests."], "caution": "Some of these results are doubtful; see the notes after them.", "values": {"host_band_gap_eV": 4.54, "stable_charges": [1, 0], "further_charges_may_be_stable": true, "transition_levels": [{"charges": "+1/0", "above_valence_band_eV": 3.53, "below_conduction_band_eV": 1.0}]}, "structure": {"cell": {"a": 7.376, "b": 15.866, "c": 6.767, "beta": 120.54}, "sites": [["Sr", "4a", -0.0018, 0.0444, -0.0021], ["Sr", "4a", 0, 0.3758, 0.5], ["Ti", "4a", 0.2342, 0.2474, 0.2357], ["P", "4a", -0.0007, 0.1626, 0.5003], ["P", "4a", -0.0006, 0.4236, 0.0001], ["O", "4a", 0.0017, 0.2075, 0.0037], ["O", "4a", 0.11, 0.1068, 0.7135], ["O", "4a", 0.1219, 0.3643, 0.214], ["O", "4a", 0.1563, 0.2224, 0.4769], ["O", "4a", 0.1628, 0.4769, 0.9858], ["O", "4a", 0.3371, 0.0233, 0.5168], ["O", "4a", 0.3433, 0.2771, 0.0221], ["O", "4a", 0.3774, 0.1349, 0.2853], ["O", "4a", 0.3889, 0.3935, 0.7876]], "relaxed_in": "r²SCAN", "starting_structure": "a calculated one from the Materials Project"}, "ground_state": {"method": "r²SCAN", "program": "our DFT code", "energy_above_hull_meV_per_atom": 0, "magnetic_order": "none"}, "notes_on_the_results": {"notes": ["VASP then ran HSE06 on two of the defect's structures and on the perfect cell, with the atoms held. Those are the states that were stable in r²SCAN or might become so, and the hybrid hasn't tested any other charge. The valence-band top is the perfect cell's highest level, moved by r²SCAN's step from its k-point to the true top, and the gap of 4.5 eV is HSE06's by our DFT code.", "As the Fermi level rises through the gap, the defect's charge goes from +1 to 0. (+1/0) lies 3.53 eV above the valence-band top and 1.00 eV below the conduction-band bottom. No negative state was found to be stable in the gap (but no starting structure put a second electron into the first one's distortion).", "Counting from the valence-band top, the study from r²SCAN's energies, in the same gap, has (+1/0) at 3.45 eV. That study's energy at a charge of 0 isn't plain r²SCAN's, whose self-interaction tends to spread a carrier. The trapped electron's energy is taken from its orbital, as calculated in the same structure without that carrier.", "At a charge of +1, it has 1 O at 1.00 Å. At a charge of 0, with one unpaired electron and 91% of the atoms' spin on one Ti, it has 1 O at 1.00 Å.", "At a charge of 0, HSE06 leaves a force of 1.1 eV/Å, net of any in the perfect cell, on an atom, so that state might gain up to some tenths of an eV by relaxing. With self-interaction taken out, the study in r²SCAN traps an electron 1.09 eV from the conduction-band bottom, at a charge of 0. Methods can differ by half an eV or more on such a carrier, even on one structure."], "on_the_method": {"known_error": "This sort of defect wasn't checked systematically, but donors' levels deeper than 0.1 eV were 0.3 eV from measured ones on average, and anion vacancies' 0.5 eV."}}, "run_times": {"this_property": ["Our DFT code, r²SCAN single point (28 atoms, 36 k-points): 34 s on 4 vCPUs (Intel Xeon).", "Our DFT code, r²SCAN single point (28 atoms, 120 k-points): 10 s on 16 vCPUs (AMD EPYC).", "Our DFT code, HSE06 single point with band energies (28 atoms, 20 k-points, bands at 1 k-point): 56 s on 16 vCPUs (AMD EPYC).", "Our DFT code, r²SCAN single point with band energies (28 atoms, 60 k-points, bands at 4 k-points): 17 s on 16 vCPUs (Intel Xeon).", "Our DFT code, r²SCAN DFPT Γ-point phonons, permittivity and Born charges with their ground state (28 atoms, 36 k-points, further k-points of its own for the field's response): 4.5 min on 16 vCPUs (Intel Xeon).", "pydefect, finite-size charge corrections, 19 runs: 1 to 5 s each on 4 vCPUs (AMD EPYC), summing to 53 s.", "Its runs, timed or not, include those on the perfect crystal, and the semilocal search for the defect's structures."]}}